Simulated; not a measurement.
{"formula": "Gd3YO6", "space_group": "R-3", "property": "electronic permittivity and Born charges", "method": {"name": "HSE06 perturbation theory, with the ions held, on the structure from r²SCAN, in its magnetic order", "program": "dft", "known_error": "In our tests of HSE06 on 15 magnetic insulators, beside four in which it gave no value or didn't finish, the electronic permittivity was typically 6% from the measured one, and no crystal's mean error was much over 10%, except in two compounds of Eu, whose values were 20 and 51% too high."}, "notes": ["The indices and the reflectance, at normal incidence, hold well below the gap and above the vibrations, and the polarisability is by Clausius and Mossotti's relation. A single permittivity is a mean over directions, and the single index and the reflectance follow from the mean electronic permittivity. The principal indices are listed lowest first, and the birefringence is their spread.", "Tensors have x along a and y in the plane of a and b, and a Born tensor is that of the atom at its site's listed position, with a row for each direction of the field. An element's sites are numbered in the structure's order.", "The structure's stability wasn't tested in HSE06.", "The remaining notes are on the crystal's structure and ground state.", "The gap in r²SCAN is typically 20 to 30% too narrow, by our tests.", "r²SCAN can choose the wrong magnetic order, or give one to a crystal that really has none."], "values": {"electronic_permittivity": 3.68, "refractive_index": 1.92, "principal_refractive_indices": [1.91, 1.924, 1.924], "birefringence": 0.015, "reflectance_below_the_gap": 0.099, "electronic_polarisability_Å3_per_formula_unit": 17.6, "electronic_permittivity_tensor": [[3.7, 0, 0], [0, 3.7, 0], [0, 0, 3.65]], "born_charges_e": [{"site": "Gd", "mean": 3.7, "tensor": [[4.05, 0.11, 0.17], [0.14, 3.46, 0.03], [0.16, -0.1, 3.58]]}, {"site": "Y1", "mean": 3.73, "tensor": [[3.32, 0, 0], [0, 3.32, 0], [0, 0, 4.54]]}, {"site": "Y2", "mean": 3.74, "tensor": [[4.13, 0.12, 0], [-0.12, 4.13, 0], [0, 0, 2.95]]}, {"site": "O1", "mean": -2.48, "tensor": [[-2.7, 0.07, -0.1], [0.07, -2.84, 0.24], [-0.12, 0.27, -1.9]]}, {"site": "O2", "mean": -2.46, "tensor": [[-2.19, -0.05, -0.03], [-0.02, -2.27, 0.27], [0.08, 0.28, -2.93]]}]}, "structure": {"cell": {"a": 9.727, "c": 11.405}, "sites": [["Gd", "18f", 0.0386, 0.2658, 0.2096], ["Y", "3a", 0, 0, 0], ["Y", "3b", 0, 0, 0.5], ["O", "18f", 0.0279, 0.1868, 0.8719], ["O", "18f", 0.0269, 0.2168, 0.4036]], "relaxed_in": "r²SCAN", "starting_structure": "a calculated one from the Materials Project"}, "ground_state": {"method": "r²SCAN", "program": "dft", "energy_above_hull_meV_per_atom": 15, "magnetic_order": "antiferromagnetic"}, "run_times": {"this_property": ["HSE06 single point (20 atoms, 3×3×3 k-mesh, spin-polarised): 56 s on 16 vCPUs (AMD EPYC).", "HSE06 DFPT permittivity and Born charges with their ground state (20 atoms, 3×3×3 k-mesh, spin-polarised): 10 min on 32 vCPUs (AMD EPYC).", "Together these used 5.6 vCPU-hours."]}}